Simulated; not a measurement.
{"formula": "Rh5ZnGa6", "space_group": "Immm", "property": "relaxed structure and formation energy", "method": {"name": "r²SCAN", "program": "dft", "known_error": "On alloys and other crystals with few anions or none in our tests, it missed measured formation enthalpies by 0.05 eV per atom and volumes by 1.5% on average. Its competing phases and elements may have used any of our builds. Put on one zero, their energies agreed within 0.13 meV per atom in nine of ten, but about one magnetic run in fifty ended in another state."}, "notes": ["A learned potential took the relaxation's first steps, and DFT finished it. No distortion of lower symmetry was looked for, except any that an order of spins or orbitals brings, so the crystal may be unstable against one.", "The hull is built from a list of measured and predicted phases of these elements, in the same method. Most of those were relaxed by a learned potential and then loosely by DFT, which in a few left the potential's cell as it was.", "In our tests the cohesive energies of 22 transition metals missed by 0.4 eV per atom on average, and a compound carries its elements' errors in proportion.", "The states at the Fermi level are averaged over about 0.1 eV.", "A label such as Rh1 counts that element's sites, in the structure's order.", "The formation energy is relative to fcc Rh, hcp Zn and α-Ga.", "Our list of phases has no other structure of this formula, so none was compared."], "values": {"formation_energy_eV_per_atom": -0.576, "energy_above_hull_meV_per_atom": 83, "cohesive_energy_eV_per_atom": 4.39, "band_gap_eV": 0.0, "states_at_fermi_level_per_eV_per_atom": 0.25, "unenhanced_sommerfeld_coefficient_mJ_per_K2_per_mol_of_atoms": 0.59, "density_g_per_cm3": 9.93, "volume_Å3_per_atom": 13.91, "magnetic_order": "none", "dimensions_of_bonding": 3, "is_polar": false, "nearest_neighbours_Å": {"Rh–Ga": 2.54, "Rh–Zn": 2.59}, "neighbours": {"Rh1": "8 Ga (4 at 2.56 and 4 at 2.59 Å) and 4 Rh at 2.93 Å [distorted cuboctahedron]", "Rh2": "8 Ga (2 at 2.54, 2 at 2.75 and 4 at 2.80 Å), 2 Zn at 2.59 Å and 2 Rh at 2.95 Å", "Rh3": "8 Ga (2 at 2.55 and 6 at 2.61 Å) and 4 Rh (2 at 2.93 and 2 at 2.95 Å) [cuboctahedron]", "Zn": "4 Rh at 2.59 Å and 8 Ga (4 at 2.75 and 4 at 2.83 Å) [cuboctahedron]", "Ga1": "6 Rh (2 at 2.54, 2 at 2.56 and 2 at 2.61 Å), 2 Zn at 2.83 Å and 4 Ga at 2.87 Å", "Ga2": "7 Rh at 2.55 to 2.80 Å, 4 Ga (2 at 2.73 and 2 at 2.87 Å) and 1 Zn at 2.75 Å"}, "lowest_mixture_of_other_formulas": [{"formula": "Rh3Ga5", "space_group": "P-1", "share_of_atoms": 0.571, "formation_energy_eV_per_atom": -0.633, "structure_is_from": "the Materials Project"}, {"formula": "Rh4ZnGa3", "space_group": "R-3m", "share_of_atoms": 0.381, "formation_energy_eV_per_atom": -0.732, "structure_is_by_analogy": true}, {"formula": "RhZn3", "space_group": "I4/mmm", "share_of_atoms": 0.048, "formation_energy_eV_per_atom": -0.386, "structure_is_from": "Alexandria"}], "energy_above_that_mixture_meV_per_atom": 83}, "structure": {"cell": {"a": 4.076, "b": 7.023, "c": 11.658}, "sites": [["Rh", "2a", 0, 0, 0], ["Rh", "4i", 0, 0, 0.3627], ["Rh", "4j", 0.5, 0, 0.18], ["Zn", "2d", 0.5, 0, 0.5], ["Ga", "4h", 0, 0.28, 0.5], ["Ga", "8l", 0, 0.2323, 0.1726]], "relaxed_in": "r²SCAN", "before_relaxation": {"source": "a calculated one from the Alexandria database", "space_group": "Immm", "cell": {"a": 4.138, "b": 7.08, "c": 11.79}, "sites": [["Rh", "2a", 0, 0, 0], ["Rh", "4i", 0, 0, 0.363], ["Rh", "4j", 0.5, 0, 0.1803], ["Zn", "2d", 0.5, 0, 0.5], ["Ga", "4h", 0, 0.2809, 0.5], ["Ga", "8l", 0, 0.2319, 0.1726]]}}, "notes_on_the_results": {"notes": ["No lower state came from starting with parallel spins."]}, "run_times": {"relaxation_and_ground_state": ["The learned potential PET-MAD, first guess at the structure, which DFT may not use (12 atoms): 15 s on 4 vCPUs (AMD EPYC).", "r²SCAN single point, 5 runs (12 atoms): from 13 s (72 k-points, spin-polarised) to 26 s (540 k-points) on 4 vCPUs (AMD EPYC), summing to 92 s.", "r²SCAN relaxation, 2 runs (12 atoms, 4 steps): 10 s (240 k-points) and 14 s (540 k-points) on 16 vCPUs (AMD EPYC).", "r²SCAN single point with band energies (12 atoms, 300 k-points, bands at 233 k-points): 16 s on 16 vCPUs (AMD EPYC).", "Together these used 18 vCPU-minutes."]}}